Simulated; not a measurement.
{"fragment": "Si2H6", "formula": "Si2H6", "covered_by": "Si*, 12 in the cell, or 7.6 a nm²", "face": "IrSi(011)", "about": "Part of a network of reactions for the thermal atomic layer deposition of IrSi on itself. The slab was cut from the crystal at rev-vdW-DF2's lattice (a = 5.556, b = 3.295, c = 6.265 Å), and is 7.4 Å thick, with its lowest 50% of atoms held and Si outermost. In rev-vdW-DF2 it had the lowest surface energy, by only 1 to 3%, of 38 endings of 9 low-index faces that aren't polar, each in its smallest cell, at chemical potentials midway between those of the film's equilibria with its two neighbouring solids. In rev-vdW-DF2's tests of this slab with Cl, CO and an adatom, a finer k-mesh than the energies' moved an energy of adsorption by up to 0.03 eV (1.6%), and more held layers by 0.07 eV (4.1%), where the percentages are of those energies' mean size.", "method": "Plane-wave PAW DFT in our DFT code. rev-vdW-DF2 made the structures and vibrations, from starts that learned potentials proposed, and r²SCAN+rVV10, optB88-vdW and RPBE are single points on those structures. optB88-vdW is close kin to rev-vdW-DF2, so their agreement shows little. RPBE has no dispersion, so it binds large fragments too weakly, to the slab and to each other. A star marks what is adsorbed. Energies are electronic, with no zero-point energy unless they say so. PET-MAD ran with D3 dispersion. The slab is Ir48Si48, with its lowest 48 atoms held, in a cell of 1.57 nm² by 27.5 Å, with a dipole correction. Its k-mesh is 2×2 shifted for structures and 2×2 shifted for energies, which are extrapolated from a Gaussian smearing of 0.2 eV. Each energy had a search for lower electronic states. rev-vdW-DF2's also tested for a magnet, and the other methods have spin only where it found one. In a bond or a structure the slab's atoms are marked (s) and the layer's (l), and z is from the slab's highest atom under the layer alone. Atoms count as bonded within 1.22 times the sum of their covalent radii plus 0.1 Å, and hollows of different stacking aren't told apart. Wavenumbers are with the slab held still, so by the reduced mass the stretch of a bond to one of its atoms is too low, by up to about half where that atom is much the lighter. The layer is held still too, so the stretch of a heavy atom's bond to one of its light atoms can be several times too low. The layer serves as the surface. Its atoms stay near their places in the lowest arrangement found in which all touch the slab, and none of the slab's moves by over about 1.8 Å. Each energy is taken against that layer alone. Whatever the equation names is added to the whole layer. Whether such a layer would form, or last at a process's temperature, isn't tested here.", "the_layer_alone_in_rev-vdW-DF2": {"copies_by_their_bonds": {"Si to 2 Ir and 1 Si": 8, "Si to 2 Ir": 4}, "contacts_of_bonding_length_between_copies": {"Si–Si": 12}}, "known_errors": ["Against 9 binding energies of H, O and small molecules on Ru, Rh and Ir, derived from measurements, the mean absolute error was 0.33 eV (29% of the mean size) in rev-vdW-DF2, 0.49 (43%) in r²SCAN+rVV10, 0.33 (29%) in optB88-vdW and 0.29 (25%) in RPBE. In rev-vdW-DF2, all of them were too strong. RPBE's error is mostly that of NH₃ and two alkanes, which it binds too weakly or not at all. In rev-vdW-DF2, 7 differences between them of over 0.2 eV (0.61 on average) were 25% off, and 100% had the right sign. So rev-vdW-DF2 missed our pass mark (0.2 eV and 25%, with differences under 50% off and 85% right in sign). Trends between faces are barely tested. No measured case had a halogen, a precursor or a large ligand, or was on Mo or a compound.", "That check is of clean faces. Among spectators only two values were checked, water's binding among O on Ru and CO's barrier to burning among O on Rh (with 0.44 of a layer, against the measured 0.5), and the mean absolute error was 0.18 eV (20% of the mean size) in rev-vdW-DF2, 0.33 (37%) in r²SCAN+rVV10, 0.18 (21%) in optB88-vdW and 0.27 (30%) in RPBE. These are too few for a pass.", "A lower arrangement may exist. A fragment that is no step's reactant has seldom had such a start.", "Of 161 random states and tops on covered faces, a search twice as long from another seed found one lower by over 0.1 eV for 29 (18%), by 1.12 eV at most, and only a higher one for 25. It found one for 1 of the 2 that had none.", "In 14 random cases with no spin in the narrower cells, VASP's r²SCAN+rVV10 gave the saddles' heights over their two ends within 0.008 eV of this program's on average (1.0% of their mean size), and 0.04 eV at worst."], "search": "The learned potential PET-MAD relaxed 40 starts, and then 16 changes to the lowest. The starts brought the free molecule down onto the layer, so a lower form may lie behind a barrier. Another learned potential relaxed the lowest again, with more starts. DFT relaxed 5 of the proposed structures.", "reaction": "Si2H6(g) → Si2H6*", "its_energy_eV": {"covered": {"rev-vdW-DF2": -0.45, "r²SCAN+rVV10": -0.45, "optB88-vdW": -0.51, "RPBE": 0.24, "range": "0.75 eV, 182% of their mean size (0.06 eV without RPBE)", "signs": "differ, but only by RPBE's"}, "clean": {"rev-vdW-DF2": -0.45, "r²SCAN+rVV10": -0.53, "optB88-vdW": -0.47, "RPBE": 0.3}}, "rise_from_the_clean_face_eV": {"rev-vdW-DF2": 0.0, "r²SCAN+rVV10": 0.07, "optB88-vdW": -0.04, "RPBE": -0.06, "range": "0.13 eV, of values near zero (0.11 eV without RPBE)", "signs": "differ"}, "in_rev-vdW-DF2": {"bonded": "no bond to the slab", "bonded_on_the_clean_face": "H to 1 Ir", "bonds_to_the_slab_Å": "none, and the nearest contact is 2.46 Å", "own_bonds_Å": {"Si1–H2": 1.49, "Si1–H3": 1.5, "Si1–H4": 1.49, "Si1–Si5": 2.35, "Si5–H6": 1.51, "Si5–H7": 1.5, "Si5–H8": 1.5}, "bader_charge_e": -0.05, "bader_charges_e": {"Si1": 1.97, "H2": -0.65, "H3": -0.65, "H4": -0.65, "Si5": 1.88, "H6": -0.66, "H7": -0.64, "H8": -0.65}, "work_function_eV": {"the_layer_alone": 4.72, "with_it": 4.67}, "wavenumbers_cm-1": "36 45 60 68 91 150 221 367 372 415 588 595 794 870 884 896 908 915 2017 2131 2140 2145 2150 2157", "structure_Å": "Si1 0.00 0.00 4.40; H2 0.44 -1.14 3.55; H3 0.45 -0.24 5.81; H4 -1.49 0.06 4.39; Si5 0.90 2.04 3.66; H6 0.72 2.24 2.18; H7 0.19 3.18 4.34; H8 2.36 2.14 3.96"}, "notes": ["Si2H6* is bound differently on the clean face (H to 1 Ir), so the two faces' values are of unlike states."], "doubts": ["Some of these results are doubtful; see the notes after them."], "notes_on_the_results": {"doubts": ["In rev-vdW-DF2 3 of 5 starts of Si2H6* on the clean face didn't stay as they were. The lowest of those became SiH2SiH2* + 2 H*, 1.15 eV below the given state, which may be short-lived.", "On PET-MAD 13 of 40 starts of Si2H6* on the clean face broke up, so it may split as it lands. Its state is only the lowest that stayed whole."]}, "run_times": ["a search for a fragment's layers with the learned potential PET-MAD (132 atoms): 5,184 s on 16 vCPUs (AMD EPYC).", "anneals by molecular dynamics, and relaxations with a learned potential, and not DFT (108 atoms): 85 s on one shared H100.", "relaxations with a learned potential, and not DFT, 2 runs (108 to 116 atoms): 2 to 11 s each on one shared H100.", "rev-vdW-DF2 relaxation of a slab in our DFT code, 9 runs (108 to 116 atoms): 117 to 915 s each on 16 vCPUs (AMD EPYC, Intel Xeon).", "rev-vdW-DF2 single point on a slab in our DFT code, with a search for lower electronic states, 4 runs (108 to 116 atoms): 28 to 1,047 s each on 16 vCPUs (AMD EPYC, Intel Xeon).", "a search for a fragment's poses with the learned potential PET-MAD (116 atoms): 251 s on 16 vCPUs (AMD EPYC).", "r²SCAN+rVV10 single point on a slab in our DFT code, with a search for lower electronic states, 2 runs (108 to 116 atoms): 169 to 175 s each on 16 vCPUs (AMD EPYC).", "optB88-vdW single point on a slab in our DFT code, with a search for lower electronic states, 2 runs (108 to 116 atoms): 82 to 90 s each on 16 vCPUs (Intel Xeon).", "RPBE single point on a slab in our DFT code, with a search for lower electronic states, 2 runs (108 to 116 atoms): 29 to 39 s each on 16 vCPUs (AMD EPYC).", "rev-vdW-DF2 force constants of an adsorbate by finite differences in our DFT code, 2 runs (116 atoms): 522 to 970 s each on 16 vCPUs (AMD EPYC, Intel Xeon)."]}